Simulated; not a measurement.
{"reaction": "[Hf(C₂H₅NO₂)(OH)₄(H₂O)] + C₂H₅NO₂ ⇌ [Hf(C₂H₄NO₂)₂(OH)₂(H₂O)] + 2 H₂O", "what": "Exchange of hydroxide, oxide or water for C₂H₅NO₂, to give Hf(IV) with 2 × glycinate, at a net charge of 0", "ligand": {"name": "glycinate", "as_a_neutral_molecule": "C₂H₅NO₂", "SMILES_without_its_movable_protons,_and_with_its_donors_numbered": "[NH2:1]CC([O-:2])=[O:3]"}, "about": "An equilibrium in water at 25 °C and infinite dilution, of the sort that decides what wet etches, cleans and polishes dissolve and keep in solution. A complex here has one central atom, and is given in its lowest form found, with whatever number of bound waters that has. Ions and ligands are crossed to fill series, so many of these species would really precipitate, polymerise or react further, or form too slowly to be seen, and none of that is considered.", "series": ["Exchange of hydroxide, oxide or water for C₂H₅NO₂, to give M(IV) with 2 × glycinate, at a net charge of 0", "Exchange of hydroxide, oxide or water for L, with a charge of 0, to give Hf(IV) with 2 × L, at a net charge of 0", "Exchange of hydroxide, oxide or water for C₂H₅NO₂, to give Hf(IV) with n × glycinate, at a net charge of 0", "Exchange of hydroxide, oxide or water for C₂H₅NO₂, to give Hf(IV) with 2 × glycinate, at a net charge of q"], "method": {"solvent": "There are two models of the water, both inside a continuum. The fuller one gives each solute 12 explicit outer waters, beyond any that are bound to its centre. The other has no outer waters. The continuum has no hydrogen bonds, and hydrates small or highly charged ions too weakly, so without outer waters a reaction that neutralises charge is often too favourable by many powers of ten.", "structures": "The learned potential OrbMol-v2, with a cheap continuum and corrections from DFT, searched the number of bound waters, the donors, the protons' places, the shape and the conformation. The lowest forms were then relaxed in B3LYP-D4 by PySCF, in C-PCM water with SMD's radii, with def2-SVP on H to F, def2-TZVP on heavier atoms (less the main groups' f functions), and diffuse functions on N, chalcogens and halogens. They were ranked by their free energy in ωB97M-V, the main method, less 8 kJ/mol for each bound water, which is our estimate of its gain from outer waters. The lowest was given outer waters, as were any close second and any likely form with one or two more bound waters, which may last only among outer ones. The lowest of those was then taken, by that method and the potential's vibrations, or by DFT's own where those were in doubt. It's used in every method. The model with no outer waters uses the form from which that cluster was begun, which needn't be its own lowest. Except under its clusters, a species is described below as it is with no outer waters.", "outer_waters": "The learned potential searched about 250 arrangements of the outer waters on that form, and B3LYP-D4 relaxed the whole of the likeliest cluster in which the solute keeps its protons and ligands. Its vibrations are from one-sided differences of DFT's forces, less the potential's estimate of their anharmonic error. A solute X has the chemical potential of X(H₂O)₁₂, less that of (H₂O)₁₂ at a twelfth of the liquid's concentration. One minimum so stands for the liquid's many arrangements. Bound waters may come off as it relaxes, which leaves more than 12 outer ones, and those further ones are subtracted at water's own chemical potential. The solute's conformation isn't searched again among the waters, so it may keep an inner hydrogen bond that they would really open. A free ligand, or an ion with only water's ligands, usually has the mean of two or three independent searches. Any CCSD(T) value with outer waters is ωB97M-V's, plus what CCSD(T) changes in the reaction without them, in which each proton is for this counted as H₃O⁺ less H₂O. There is none if a species has another form among the waters.", "free_energies": "All methods share the terms for nuclear motion: a rigid rotor with B3LYP-D4's unscaled harmonic vibrations, from differences of its forces, with Grimme's free-rotor entropy for modes under about 100 cm⁻¹. Small imaginary wavenumbers, which waters' nearly free turns often give, count as real. The terms include the spin's multiplicity and the symmetry number, which for a complex and its clusters is that of its donors on the nearest ideal polyhedron, halved if it's chiral and its ligand isn't. A linear complex has the whole molecule's, if that is larger. Other forms, conformers and orbital degeneracy aren't counted. Solutes are at 1 mol/L, and water is the pure liquid.", "stand_ins": "So it searched again, with a closed-shell element standing in for the centre, for the outer waters of [Hf(C₂H₅NO₂)(OH)₄(H₂O)], and for the outer waters of [Hf(C₂H₄NO₂)₂(OH)₂(H₂O)]. DFT relaxed both results with the real element, and the second was taken if it was clearly lower or a new form.", "energies": "Final energies are single points by PySCF, in the def2-TZVPD basis with density fitting, in SMD's continuum of water at 25 °C, with SMD18's radii for Br and I and at least 2 Å for each metal. Elements past Kr have def2's scalar-relativistic core potentials, and there is no other relativity, no spin–orbit coupling and no counterpoise correction. The second continuum is C-PCM, with 1.2 times the van der Waals radii (1.32 Å for H, and at least 2.4 Å for metals) and no surface tensions. The values in a vacuum are on the same structures. There most ions with two or more negative charges don't bind their last electrons, which only the basis holds in. CCSD(T) is a composite estimate of its basis limit in a vacuum, with ωB97M-V's solvation energy added: Hartree–Fock in quadruple zeta, MP2's correlation extrapolated from triple and quadruple zeta (both by PySCF), and Psi4's DLPNO-CCSD(T) less its local MP2 in triple zeta, with its normal cut-offs, but for a tight one on pairs and looser ones on triples. The bases are jun-cc-pV(n+d)Z for H, B to F and Al to Cl, cc-pwCVnZ for the d block, and aug-cc-pwCVnZ less its highest diffuse shell for the heavier p block, with core potentials from Cu on. The d block's outer cores and the heavier p block's d shells are correlated, and other cores are frozen. On 14 small reactions of ours, the local approximation was 0.014 eV (0.6% of their mean size) from canonical CCSD(T) on average, and at most 0.04 eV (3%), and bound every complex a little too weakly.", "water": "With outer waters, a water molecule's chemical potential is the step from (H₂O)₁₂ to (H₂O)₁₃, by the means of about 16 searches of each. Without them, it's that of one molecule in the continuum, at 55.34 mol/L.", "properties": "Charges, spins and Wiberg's bond orders are of ωB97M-V's orbitals in SMD, in intrinsic atomic orbitals that are built on the free atoms' Hartree–Fock orbitals. The frontier levels are that calculation's too, where the lowest empty one is often a diffuse state, and the dipole is about the centre of mass.", "tests": "Of 464 species that were searched again with twice the starts, 13 came out over 14 kJ/mol lower with outer waters, which is 2.5 powers of ten in a constant, and 13 as much higher. The largest fall was 25 kJ/mol. Of 925 searches of outer waters on ions that had several, 1 ended over 25 kJ/mol above their middle one, or the lower of two. Such a stray is left out, but wouldn't be noticed in a complex with a ligand, which nearly always has only one. In 189 reactions with no outer waters, ωB97M-V/def2-QZVPPD was 2.9 kJ/mol from the main method on average (4.2% of their free energies' mean size). In 189 reactions with no outer waters, ωB97M-V by Psi4 was 0.9 kJ/mol from the main method on average (1.3% of their free energies' mean size).", "runs": "The runs below include those on rival forms, whose warnings needn't apply to the forms that are used."}, "results": [{"model": "with 12 outer waters", "equation": "[Hf(C₂H₅NO₂)(OH)₄(H₂O)] + C₂H₅NO₂ ⇌ [Hf(C₂H₄NO₂)₂(OH)₂(H₂O)] + 2 H₂O", "known_error": "We found too few measured constants of this sort to check it. As a rough guide, this is the check of our binding constants. Against 553 binding constants that were measured, or follow from measured constants, ωB97M-V's values with 12 outer waters were 2.5 powers of ten off on average (50% of their mean size), with a mean error of +1.8.", "scatter": "Independent searches of one solute's outer waters scatter by about 6 kJ/mol, which here is a standard deviation of about 1.5 in the value.", "log₁₀ K of exchange": {"ωB97M-V": 4.8, "PBE0-D3(BJ)": 3.4, "r²SCAN-D4": 1.7, "CCSD(T)": 5.1}, "agreement": "The 4 methods agree in sign, and span 3.4, or 71% of ωB97M-V's value. They share the structures and the model of the water, whose errors aren't in that spread."}, {"model": "with no outer waters", "equation": "[Hf(C₂H₅NO₂)(OH)₄(H₂O)] + C₂H₅NO₂ ⇌ [Hf(C₂H₄NO₂)₂(OH)₂(H₂O)] + 2 H₂O", "known_error": "We found too few measured constants of this sort to check it. As a rough guide, this is the check of our binding constants. Against 553 binding constants that were measured, or follow from measured constants, ωB97M-V's values with no outer waters were 9.3 powers of ten off on average (185% of their mean size), with a mean error of +9.3.", "log₁₀ K of exchange": {"ωB97M-V": 7.1, "PBE0-D3(BJ)": 6.0, "r²SCAN-D4": 4.4, "LC-ωPBE-D3(BJ)": 7.3, "CCSD(T)": 7.4}, "agreement": "The 5 methods agree in sign, and span 3.0, or 42% of ωB97M-V's value. They share the structures and the model of the water, whose errors aren't in that spread.", "in_another_continuum": {"ωB97M-V in C-PCM": 9.8}}], "free_energy's_parts_kJ_per_mol": {"ωB97M-V energy in a vacuum": -201.4, "ωB97M-V SMD solvation": 166.2, "B3LYP-D4 nuclear motion, with spin and symmetry": -5.6, "total with no outer waters": -40.8, "ωB97M-V change to the model with outer waters": 13.3, "total with 12 outer waters": -27.5}, "species": [{"species": "[Hf(C₂H₅NO₂)(OH)₄(H₂O)]", "spin": "singlet", "coordination_number": 6, "shape": "distorted octahedral", "opposite_each_other": ["H₂O and OH", "OH and OH", "OH and carboxyl O of C₂H₅NO₂"], "bonds_to_the_centre": [{"donor": "carboxyl O of C₂H₅NO₂", "B3LYP-D4_lengths_Å": [2.19], "ωB97M-V_bond_orders": [0.44]}, {"donor": "OH", "B3LYP-D4_lengths_Å": [2.016, 2.029, 2.047, 2.112], "ωB97M-V_bond_orders": [0.83, 0.79, 0.75, 0.59]}, {"donor": "H₂O", "B3LYP-D4_lengths_Å": [2.377], "ωB97M-V_bond_orders": [0.27]}], "ωB97M-V_charges_e": {"Hf": 1.68, "C₂H₅NO₂": 0.16, "OH, on average": -0.5, "H₂O": 0.17}, "the_ligands'_movable_protons_are_on": {"amine N": 1}, "most_positive_proton": {"on": "O", "ωB97M-V_charge_e": 0.435, "B3LYP-D4_bond_length_Å": 0.971}, "ωB97M-V_levels_eV": {"highest filled": -10.419, "lowest empty": 0.645}, "ωB97M-V_dipole_D": 20.06, "ωB97M-V_SMD_solvation_energy_kJ_per_mol": -256.2, "CCSD_T1_diagnostic": 0.0153, "B3LYP-D4_zero_point_energy_kJ_per_mol": 405.0, "symmetry_number": 1, "searched": {"relaxations by the learned potential": 704, "constitutions ranked by DFT": 112, "forms that DFT began to relax": 21}, "other_forms": [{"form": "[Hf(C₂H₄NO₂)(OH)₃(H₂O)]", "spin": "singlet", "shape": "octahedral", "donors": {"amine N of C₂H₄NO₂": 1, "carboxyl O of C₂H₄NO₂": 1, "OH": 3, "H₂O": 1}, "free_energy_above_it_with_no_outer_waters_kJ_per_mol": {"ωB97M-V": -19.9, "PBE0-D3(BJ)": -19.0, "r²SCAN-D4": -11.6, "LC-ωPBE-D3(BJ)": -21.9}}, {"form": "[Hf(C₂H₄NO₂)(OH)₃(H₂O)₂]", "spin": "singlet", "shape": "pentagonal bipyramidal", "donors": {"amine N of C₂H₄NO₂": 1, "carboxyl O of C₂H₄NO₂": 1, "H₂O": 2, "OH": 3}, "free_energy_above_it_with_no_outer_waters_kJ_per_mol": {"ωB97M-V": 1.4, "PBE0-D3(BJ)": 10.1, "r²SCAN-D4": 9.7, "LC-ωPBE-D3(BJ)": 6.2}}], "forms_compared_with_outer_waters": {"about": "Each is from its own search, and as DFT left it. Their free energies are by ωB97M-V and the learned potential's vibrations, and are unsure by about 10 kJ/mol. ", "forms": [{"form": "[Hf(C₂H₅NO₂)(OH)₄(H₂O)]", "spin": "singlet", "shape": "octahedral", "donors": {"carboxyl O of C₂H₅NO₂": 1, "OH": 4, "H₂O": 1}, "the_ligands'_movable_protons_are_on": {"amine N": 1}, "free_energy_kJ_per_mol": 0}, {"form": "[Hf(C₂H₄NO₂)(OH)₃(H₂O)]", "spin": "singlet", "shape": "octahedral", "donors": {"amine N of C₂H₄NO₂": 1, "carboxyl O of C₂H₄NO₂": 1, "OH": 3, "H₂O": 1}, "free_energy_kJ_per_mol": 6}]}, "its_clusters_with_outer_waters": [{"hydrogen_bonds_given_to_the_outer_waters": 6, "hydrogen_bonds_taken_from_them": 6, "ωB97M-V_charge_on_them_e": -0.13, "B3LYP-D4_bonds_to_the_centre_Å": {"carboxyl O of C₂H₅NO₂": [2.189], "OH": [2.01, 2.028, 2.107, 2.116], "H₂O": [2.316]}, "ωB97M-V_chemical_potential_less_that_with_no_outer_waters_kJ_per_mol": -22.2}]}, {"species": "C₂H₅NO₂", "spin": "singlet", "the_ligands'_movable_protons_are_on": {"amine N": 1}, "most_positive_proton": {"on": "N", "ωB97M-V_charge_e": 0.39, "B3LYP-D4_bond_length_Å": 1.029}, "ωB97M-V_most_negative_donor's_charge_e": -0.76, "ωB97M-V_levels_eV": {"highest filled": -9.966, "lowest empty": 1.012}, "ωB97M-V_dipole_D": 15.44, "ωB97M-V_SMD_solvation_energy_kJ_per_mol": -195.6, "CCSD_T1_diagnostic": 0.016, "B3LYP-D4_zero_point_energy_kJ_per_mol": 213.5, "symmetry_number": 1, "searched": {"relaxations by the learned potential": 264, "constitutions ranked by DFT": 4, "forms that DFT began to relax": 11}, "its_clusters_with_outer_waters": [{"hydrogen_bonds_given_to_the_outer_waters": 3, "hydrogen_bonds_taken_from_them": 3, "ωB97M-V_charge_on_them_e": -0.06, "ωB97M-V_chemical_potential_less_that_with_no_outer_waters_kJ_per_mol": -8.4}, {"hydrogen_bonds_given_to_the_outer_waters": 2, "hydrogen_bonds_taken_from_them": 3, "ωB97M-V_charge_on_them_e": -0.11, "ωB97M-V_chemical_potential_less_that_with_no_outer_waters_kJ_per_mol": -5.4}, {"hydrogen_bonds_given_to_the_outer_waters": 3, "hydrogen_bonds_taken_from_them": 5, "ωB97M-V_charge_on_them_e": -0.12, "ωB97M-V_chemical_potential_less_that_with_no_outer_waters_kJ_per_mol": -6.4}]}, {"species": "[Hf(C₂H₄NO₂)₂(OH)₂(H₂O)]", "spin": "singlet", "coordination_number": 7, "shape": "pentagonal bipyramidal", "opposite_each_other": ["OH and OH"], "bonds_to_the_centre": [{"donor": "carboxyl O of C₂H₄NO₂", "B3LYP-D4_lengths_Å": [2.164, 2.208], "ωB97M-V_bond_orders": [0.49, 0.45]}, {"donor": "amine N of C₂H₄NO₂", "B3LYP-D4_lengths_Å": [2.356, 2.396], "ωB97M-V_bond_orders": [0.39, 0.35]}, {"donor": "OH", "B3LYP-D4_lengths_Å": [2.005, 2.012], "ωB97M-V_bond_orders": [0.84, 0.83]}, {"donor": "H₂O", "B3LYP-D4_lengths_Å": [2.319], "ωB97M-V_bond_orders": [0.33]}], "ωB97M-V_charges_e": {"Hf": 1.64, "C₂H₄NO₂, on average": -0.45, "H₂O": 0.2, "OH, on average": -0.47}, "most_positive_proton": {"on": "O", "ωB97M-V_charge_e": 0.438, "B3LYP-D4_bond_length_Å": 0.971}, "ωB97M-V_levels_eV": {"highest filled": -10.216, "lowest empty": 0.655}, "ωB97M-V_dipole_D": 12.18, "ωB97M-V_SMD_solvation_energy_kJ_per_mol": -224.0, "CCSD_T1_diagnostic": 0.0155, "B3LYP-D4_zero_point_energy_kJ_per_mol": 495.4, "symmetry_number": 1, "searched": {"relaxations by the learned potential": 264, "constitutions ranked by DFT": 32, "forms that DFT began to relax": 9}, "other_forms": [{"form": "[Hf(C₂H₄NO₂)(C₂H₅NO₂)(OH)₃]", "spin": "singlet", "shape": "octahedral", "donors": {"amine N of C₂H₄NO₂": 1, "carboxyl O of C₂H₄NO₂": 1, "carboxyl O of C₂H₅NO₂": 1, "OH": 3}, "the_ligands'_movable_protons_are_on": {"amine N": 1}, "free_energy_above_it_with_no_outer_waters_kJ_per_mol": {"ωB97M-V": 2.0, "PBE0-D3(BJ)": -6.2, "r²SCAN-D4": -5.3, "LC-ωPBE-D3(BJ)": -2.0}}, {"form": "[Hf(C₂H₄NO₂)(C₂H₅NO₂)(OH)₃(H₂O)]", "spin": "singlet", "shape": "capped octahedral", "donors": {"carboxyl O of C₂H₅NO₂": 1, "amine N of C₂H₄NO₂": 1, "carboxyl O of C₂H₄NO₂": 1, "H₂O": 1, "OH": 3}, "the_ligands'_movable_protons_are_on": {"amine N": 1}, "free_energy_above_it_with_no_outer_waters_kJ_per_mol": {"ωB97M-V": 20.3, "PBE0-D3(BJ)": 20.3, "r²SCAN-D4": 11.4, "LC-ωPBE-D3(BJ)": 25.4}}], "B3LYP-D4_harmonic_wavenumbers_cm⁻¹": "32 49 61 73 85 85 107 112 126 138 170 178 182 192 210 222 230 251 262 266 277 294 310 403 417 425 498 501 511 574 579 584 586 592 601 722 723 926 931 942 948 1071 1073 1084 1094 1160 1165 1314 1314 1342 1349 1385 1392 1428 1433 1570 1583 1586 1646 1664 3071 3073 3129 3132 3476 3483 3546 3554 3748 3824 3874 3884", "B3LYP-D4_atoms_Å": "Hf 0.000 0.000 0.000; N -1.843 1.521 0.178; C -2.820 1.101 1.193; C -2.141 0.240 2.249; O -0.985 -0.239 1.912; O -2.691 0.007 3.328; H -2.303 1.661 -0.723; H -1.440 2.427 0.433; H -3.589 0.473 0.718; H -3.331 1.948 1.674; N 1.213 -1.576 1.264; C 2.556 -1.867 0.740; C 2.609 -1.572 -0.754; O 1.635 -0.862 -1.207; O 3.555 -1.981 -1.441; H 1.257 -1.277 2.241; H 0.640 -2.426 1.264; H 2.870 -2.904 0.931; H 3.286 -1.201 1.226; O -0.057 1.143 -2.016; O 1.192 1.515 0.549; O -1.263 -1.258 -0.933; H -0.825 1.018 -2.597; H 0.122 2.097 -2.003; H 1.724 2.260 0.248; H -1.522 -1.517 -1.825", "forms_compared_with_outer_waters": {"about": "Each is from its own search, and as DFT left it. Their free energies are by ωB97M-V and the learned potential's vibrations, and are unsure by about 10 kJ/mol. ", "forms": [{"form": "[Hf(C₂H₄NO₂)₂(OH)₂(H₂O)]", "spin": "singlet", "shape": "pentagonal bipyramidal", "donors": {"amine N of C₂H₄NO₂": 2, "carboxyl O of C₂H₄NO₂": 2, "H₂O": 1, "OH": 2}, "free_energy_kJ_per_mol": 0}, {"form": "[Hf(C₂H₄NO₂)(C₂H₅NO₂)(OH)₃]", "spin": "singlet", "shape": "octahedral", "donors": {"amine N of C₂H₄NO₂": 1, "carboxyl O of C₂H₄NO₂": 1, "carboxyl O of C₂H₅NO₂": 1, "OH": 3}, "the_ligands'_movable_protons_are_on": {"amine N": 1}, "free_energy_kJ_per_mol": 11}, {"form": "[Hf(C₂H₄NO₂)(C₂H₅NO₂)(OH)₃(H₂O)]", "spin": "singlet", "shape": "capped octahedral", "donors": {"carboxyl O of C₂H₅NO₂": 1, "amine N of C₂H₄NO₂": 1, "carboxyl O of C₂H₄NO₂": 1, "H₂O": 1, "OH": 3}, "the_ligands'_movable_protons_are_on": {"amine N": 1}, "free_energy_kJ_per_mol": 22}]}, "its_clusters_with_outer_waters": [{"hydrogen_bonds_given_to_the_outer_waters": 7, "hydrogen_bonds_taken_from_them": 7, "ωB97M-V_charge_on_them_e": -0.12, "B3LYP-D4_bonds_to_the_centre_Å": {"carboxyl O of C₂H₄NO₂": [2.148, 2.21], "amine N of C₂H₄NO₂": [2.355, 2.368], "OH": [2.058, 2.079], "H₂O": [2.228]}, "ωB97M-V_chemical_potential_less_that_with_no_outer_waters_kJ_per_mol": -33.7}], "the_first_cluster's_B3LYP-D4_atoms_Å": "Hf 0.000 0.000 0.000; N -2.236 0.755 0.188; C -3.023 0.006 1.177; C -2.089 -0.594 2.215; O -0.864 -0.728 1.827; O -2.487 -0.940 3.334; H -2.682 0.705 -0.732; H -2.214 1.749 0.458; H -3.535 -0.835 0.685; H -3.787 0.624 1.671; N 1.308 -1.792 0.789; C 2.408 -2.200 -0.091; C 2.737 -1.078 -1.059; O 1.912 -0.104 -1.103; O 3.750 -1.153 -1.786; H 1.666 -1.446 1.689; H 0.700 -2.585 1.007; H 2.101 -3.066 -0.696; H 3.313 -2.489 0.464; O -0.212 1.686 -1.441; O 0.893 1.479 1.157; O -0.778 -1.284 -1.407; H -0.498 1.541 -2.382; H 0.548 2.335 -1.427; H 1.423 2.161 0.715; H -1.624 -1.069 -1.852; O 3.026 0.117 -4.061; H 3.421 -0.327 -3.267; H 3.553 -0.180 -4.818; O -1.451 -3.607 -0.079; H -1.672 -3.302 0.814; H -1.212 -2.778 -0.564; O -1.073 1.119 -3.924; H -0.488 0.332 -4.104; H -0.984 1.718 -4.681; O -3.105 -0.180 -2.605; H -3.722 -0.677 -3.162; H -2.539 0.332 -3.225; O -0.486 2.514 3.191; H 0.075 2.155 2.443; H 0.032 3.237 3.576; O -0.277 0.263 4.857; H -0.974 -0.320 4.499; H -0.400 1.099 4.351; O 1.884 3.277 -1.174; H 2.439 3.133 -1.986; H 1.694 4.227 -1.157; O 2.100 0.003 3.233; H 1.339 -0.033 3.850; H 1.775 0.592 2.514; O 0.458 -1.079 -3.927; H 0.201 -1.213 -2.985; H 1.369 -0.711 -3.921; O 5.498 -3.286 -1.647; H 6.217 -2.998 -1.066; H 4.874 -2.523 -1.667; O 3.337 2.774 -3.414; H 3.019 3.303 -4.161; H 3.216 1.833 -3.694; O -2.411 3.474 1.445; H -1.981 4.176 0.934; H -1.740 3.207 2.118"}], "run_times": ["a search by a learned potential (OrbMol-v2, with a cheap continuum), with single points by B3LYP-D4 in C-PCM water in PySCF, 5 runs (3 to 28 atoms): 18 to 673 s each on 8 vCPUs (AMD EPYC, Intel Xeon).", "relaxation of the likeliest forms by B3LYP-D4 in C-PCM water, in PySCF, 4 runs (22 to 25 atoms): 206 to 1,040 s each on 8 vCPUs (AMD EPYC, Intel Xeon).", "a search by a learned potential (OrbMol-v2, with a cheap continuum), with single points and forces by B3LYP-D4 in C-PCM water in PySCF, 2 runs (28 atoms): 882 to 969 s each on 8 vCPUs (AMD EPYC, Intel Xeon).", "relaxation of the likeliest forms by B3LYP-D4 in C-PCM water, in PySCF, 3 runs (3 to 10 atoms): 17 to 198 s each on 4 vCPUs (AMD EPYC).", "vibrations by B3LYP-D4 in C-PCM water, in PySCF, 2 runs (3 to 10 atoms): 5 to 87 s each on 4 vCPUs (AMD EPYC).", "def2-TZVPD single points in PySCF, in four functionals in SMD water, and in ωB97M-V also in C-PCM and a vacuum, 10 runs (3 to 25 atoms): 11 to 1,314 s each on 4 vCPUs (AMD EPYC, Intel Xeon).", "vibrations by B3LYP-D4 in C-PCM water, in PySCF, 6 runs (19 to 29 atoms): 359 to 1,475 s each on 16 vCPUs (AMD EPYC, Intel Xeon).", "a search for forms with more bound waters by a learned potential (OrbMol-v2, with a cheap continuum), with single points by B3LYP-D4 in C-PCM water in PySCF, 2 runs (28 to 29 atoms): 75 to 127 s each on 8 vCPUs (Intel Xeon).", "a search of outer waters by a learned potential (OrbMol-v2, with a cheap continuum), 8 runs (46 to 65 atoms): 730 to 1,400 s each on 32 vCPUs (AMD EPYC, Intel Xeon).", "relaxation with outer waters by B3LYP-D4 in C-PCM water, in PySCF, 7 runs (46 to 58 atoms): 357 to 1,594 s each on 16 vCPUs (AMD EPYC).", "a search of outer waters by a learned potential (OrbMol-v2, with a cheap continuum), with a closed-shell stand-in for the centre, 5 runs (55 to 65 atoms): 779 to 2,440 s each on 32 vCPUs (AMD EPYC, Intel Xeon).", "def2-TZVPD single points in PySCF, in three functionals in SMD water, 5 runs (55 to 65 atoms): 732 to 1,473 s each on 32 vCPUs (AMD EPYC, Intel Xeon).", "vibrations with outer waters by B3LYP-D4 in C-PCM water, in PySCF, 9 runs (46 to 62 atoms): 1,447 to 5,207 s each on 32 vCPUs (AMD EPYC).", "def2-TZVPD single points in PySCF, in three functionals in SMD water, 3 runs (46 atoms): 569 to 579 s each on 16 vCPUs (AMD EPYC).", "a search by a learned potential (OrbMol-v2, with a cheap continuum), with single points and forces by B3LYP-D4 in C-PCM water in PySCF (35 atoms): 1,342 s on 16 vCPUs (AMD EPYC).", "relaxation of the likeliest forms by B3LYP-D4 in C-PCM water, in PySCF (29 atoms): 956 s on 16 vCPUs (AMD EPYC).", "def2-TZVPD single points in PySCF, in four functionals in SMD water, and in ωB97M-V also in C-PCM and a vacuum, 4 runs (26 to 29 atoms): 586 to 1,093 s each on 8 vCPUs (AMD EPYC, Intel Xeon).", "relaxation with outer waters by B3LYP-D4 in C-PCM water, in PySCF, 6 runs (62 to 65 atoms): 1,114 to 1,495 s each on 32 vCPUs (AMD EPYC, Intel Xeon)."]}